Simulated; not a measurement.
{"formula": "Ce3ZnAlS7", "space_group": "P6_3", "property": "a calculation that gave no result", "of": {"calculation": "the electrons' response", "settings": {"functional": "hse06"}}, "method": {"name": "the electrons' response in HSE06, for the crystal as relaxed in r²SCAN", "program": "dft"}, "notes": ["The remaining notes are on the crystal's structure and ground state.", "r²SCAN leaves the 4f electron of trivalent Ce at the Fermi level, which can make an insulator a metal. A partly filled 4f shell has several states in r²SCAN, and a calculation can end in one that is up to 0.1 eV per atom above the lowest.", "r²SCAN can choose the wrong magnetic order, or give one to a crystal that really has none."], "caution": "The crystal's structure or ground state is in some doubt; see the notes after the results.", "structure": {"cell": {"a": 10.173, "c": 6.102}, "sites": [["Ce", "6c", 0.1392, 0.3757, 0], ["Zn", "2a", 0, 0, 0.0753], ["Al", "2b", "1/3", "2/3", 0.4187], ["S", "2b", "1/3", "2/3", 0.7839], ["S", "6c", 0.0957, 0.2506, 0.5396], ["S", "6c", 0.1018, 0.5816, 0.2702]], "relaxed_in": "r²SCAN", "starting_structure": "a calculated one from the Materials Project"}, "ground_state": {"method": "r²SCAN", "program": "dft", "energy_above_hull_meV_per_atom": 17, "magnetic_order": "ferromagnetic", "kind_of_order_is_decided_in_this_method": false}, "notes_on_the_results": {"notes": ["It was stopped before it finished.", "The remaining notes are on the crystal's structure and ground state.", "The crystal's relaxation moved far from the starting structure.", "The magnetic order is undecided, since the lowest states are too close to rank with confidence.", "Beside the open 4f shell of trivalent Ce, the gap in r²SCAN usually opens at the 4f levels, and one of this size was typically a third of HSE06's in our tests."]}, "run_times": {"this_calculation": ["HSE06 single point (24 atoms, 36 k-points, spin-polarised): 2.6 h on 16 vCPUs (Intel Xeon).", "HSE06 DFPT permittivity and Born charges with their ground state, unfinished (24 atoms, 36 k-points, spin-polarised): 10 h on 32 vCPUs (Intel Xeon).", "Together these used 362 vCPU-hours."]}}